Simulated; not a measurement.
{"subject": "Diffusion of one Ni adatom at a close-packed step of Mo(110)", "series": ["Adatoms at a close-packed step of Mo(110), in which the adatom changes", "Ni adatoms at a close-packed step of metals' bcc (110) faces, in which the substrate's metal changes"], "substrate": "The cell has Mo₈₀ and one adatom, in 10.89 × 11.76 Å at 90°, and is 24.7 Å high. It was cut from the bcc crystal (a = 3.143 Å in r²SCAN+rVV10), with close-packed rows along x, and its lowest 40 atoms are held. The slab is the vicinal (5 4 1) face, whose straight steps have no kinks and lie only four or five rows apart. The clean slab was relaxed in each semilocal method, also from one random shake, which found nothing lower by over 0.02 eV. No other reconstruction was tried, whatever the real face does.", "method": {"r²SCAN+rVV10": "Plane-wave PAW in the DFT code, with a cutoff of 510 eV (the middle of a smooth one), 3 × 3 k-points centred on Γ, Gaussian smearing of 0.15 eV extrapolated to zero, and a dipole correction. Sites and saddles were run without spin, unless a test of each found a lower magnetic state. Each site and saddle is converged to 0.03 eV/Å on DFT's own forces, and each saddle's DFT curvature along its path is negative or nearly zero, unless a doubt says otherwise. Forces had an SCF tolerance of 1e-6 eV an atom, which is looser than the default. Each energy had the default, and the program's search for lower electronic states. In a magnetic slab that search keeps the order of the slab's moments.", "PBEsol": "Converged in the same way at its own lattice constant (-0.4%), with a cutoff of 420 eV. Its points began at r²SCAN+rVV10's, and it had no search of its own for other sites or paths.", "RPBE": "Converged in the same way at its own lattice constant (+1.0%), with a cutoff of 420 eV. Its points began at r²SCAN+rVV10's, and it had no search of its own for other sites or paths.", "search": "The learned potential PET-OMat-S v1.0.0, corrected to this case's 40 r²SCAN+rVV10 points, proposed the structures. From 25 unlike places it found 4 sites and traced 5 paths between sites, and 1 exchange with one surface atom, of which DFT followed the lowest if it came within about 0.6 eV of the hops. Every energy here is DFT's, but which sites a saddle joins, and the stability of each point in other directions, rest on that corrected potential.", "left_out": "The energies have no zero-point or thermal part, and no spin–orbit coupling. The cell is neutral, and the surface has no defects but those named."}, "known_errors": ["Against 5 measured barriers along steps, r²SCAN+rVV10's median error is 35% (0.27 eV), and against 10 measured Ehrlich–Schwoebel barriers it is 0.15 eV (120% of their mean size), with 0.68 eV the worst. PBEsol's are 39% and 136%, and RPBE's 30% and 98%. Always guessing the median measured value would err by 18% and 0.05 eV (44%), so both miss our marks. It was noticed afterwards that one measured descent probably counts from a trap at the step's brink. Counted so, r²SCAN+rVV10's median error falls to 0.10 eV (85%), which still misses. Real steps have kinks, at which descent can be easier. On flat faces, mostly of metals, r²SCAN+rVV10's barriers have a median error of 26% against 87 measurements, which misses our mark of 20%.", "Against 26 measured adsorption energies of metal atoms, nearly all on metals, r²SCAN+rVV10's median error is 26% (0.53 eV; always guessing the measured median gives 15%), and it binds too strongly in 21. That misses our mark of 10%.", "A harder search from other starts, begun on another potential, was made for 7 random cases of this sort (1 slower one had not ended, and may do worse). It changed none of 27 barriers by over 0.03 eV, and 1 more had a value in only one of the searches. Rearranged structures are only met by chance, and it met one over 0.1 eV below the usual search's lowest in none of those cases.", "In 4 random cases at steps, one more layer with a finer k-mesh and more vacuum changed barriers by a mean of 0.02 eV (4% of their mean size) and at most 0.05 eV, and adsorption energies by a mean of 0.01 eV (1% or less of their mean size) and at most 0.01 eV. It changed one case's Ehrlich–Schwoebel barriers by more, from +0.09 to -0.06 eV by a hop, and from -0.07 to -0.16 by exchange. Wider terraces weren't tried. "], "meanings": "An adsorption energy is from the clean slab and the free atom, and is negative where the atom binds. The terrace's hop runs along the step, between the first and second rows behind the edge's own. A barrier for descending counts from the lowest site at the brink, or from the terrace's if the brink has none. An Ehrlich–Schwoebel barrier is the descent's saddle less that of the terrace's hop. In an exchange the adatom takes the place of an atom of the edge, and pushes it out to the step's foot. Exchange on the terrace and along the foot isn't covered, though on some (100) faces it is the terrace's easier move.", "doubts": ["Some of these results are doubtful; see the notes after them."], "energies_eV": {"barrier for hopping on the terrace": {"r²SCAN+rVV10": 0.451, "PBEsol": 0.463, "RPBE": 0.404}, "barrier for hopping along the step's foot": {"r²SCAN+rVV10": 0.532, "PBEsol": 0.513, "RPBE": 0.439}, "barrier for descending by a hop": {"r²SCAN+rVV10": 0.849, "PBEsol": 0.861, "RPBE": 0.696}, "Ehrlich–Schwoebel barrier, by a hop": {"r²SCAN+rVV10": 0.596, "PBEsol": 0.568, "RPBE": 0.45}, "barrier for descending by exchange": {"r²SCAN+rVV10": 0.967, "PBEsol": 0.932, "RPBE": 0.95}, "Ehrlich–Schwoebel barrier, by exchange": {"r²SCAN+rVV10": 0.713, "PBEsol": 0.639, "RPBE": 0.704}, "energy at the step's foot, from the terrace": {"r²SCAN+rVV10": -0.542, "PBEsol": -0.542, "RPBE": -0.405}, "adsorption energy at the step's foot": {"r²SCAN+rVV10": -4.984, "PBEsol": -5.714, "RPBE": -4.467}}, "agreement_between_methods": ["The barrier for hopping along the step's foot spans 0.093 eV among these 3 methods, or 19% of their mean size.", "The adsorption energy at the step's foot spans 1.247 eV among these 3 methods, or 25% of their mean size.", "Of descent by a hop and descent by exchange, descent by a hop is lower in r²SCAN+rVV10, PBEsol and RPBE.", "They agree on the sign of each energy that more than one of them gives."], "rates_per_second": {"about": "At 25, 100, 250 and 400 °C, for crossing one copy of that saddle from the site that its barrier counts from, by transition-state theory with no tunnelling or recrossing. Every method takes r²SCAN+rVV10's prefactors, which treat the adatom alone, on a held slab, as a quantum harmonic oscillator. The prefactors haven't been checked against measurements, and an error of 0.1 eV in a barrier changes a rate 49-fold at 25 °C and 5.6-fold at 400 °C.", "hopping on the terrace": {"prefactor": "1.4e12, 1.4e12, 1.4e12, 1.4e12 (from vibrations of 1.4, 4.0 and 6.6 THz at the site, and 3.8 and 6.9 THz across the saddle)", "r²SCAN+rVV10": "3.3e4, 1.1e6, 6.3e7, 5.9e8", "PBEsol": "2.1e4, 7.8e5, 4.9e7, 4.8e8", "RPBE": "2.1e5, 4.9e6, 1.8e8, 1.3e9", "fastest_over_slowest": "9.9, 6.3, 3.7, 2.8"}, "hopping along the step's foot": {"prefactor": "3.9e12, 3.8e12, 3.8e12, 3.8e12 (from vibrations of 3.3, 3.7 and 6.1 THz at the site, and 3.1 and 6.3 THz across the saddle)", "r²SCAN+rVV10": "3.9e3, 2.5e5, 2.9e7, 4.0e8", "PBEsol": "8.2e3, 4.5e5, 4.4e7, 5.5e8", "RPBE": "1.5e5, 4.5e6, 2.3e8, 2.0e9", "fastest_over_slowest": "37, 18, 7.9, 5"}, "descending by a hop": {"prefactor": "1.8e12, 1.8e12, 1.8e12, 1.8e12 (from vibrations of 1.8, 3.9 and 6.5 THz at the site, and 3.5 and 6.9 THz across the saddle)", "r²SCAN+rVV10": "8.2e-3, 6.3e0, 1.2e4, 8.1e5", "PBEsol": "5.1e-3, 4.3e0, 9.3e3, 6.6e5", "RPBE": "3.2e0, 7.3e2, 3.6e5, 1.1e7", "fastest_over_slowest": "6.2e2, 1.7e2, 39, 17"}, "descending by exchange": {"prefactor": "1.4e12, 1.4e12, 1.4e12, 1.4e12 (assumed to be that for hopping on the terrace, so these rates may be tenfold off or more)", "r²SCAN+rVV10": "6.3e-5, 1.2e-1, 6.8e2, 8.1e4", "PBEsol": "2.5e-4, 3.6e-1, 1.5e3, 1.5e5", "RPBE": "1.2e-4, 2.1e-1, 9.9e2, 1.1e5", "fastest_over_slowest": "3.9, 3, 2.2, 1.8"}}, "sites_and_saddles_in_r²SCAN+rVV10": {"terrace site": {"nearest_neighbours_A": "1 Mo at 2.37, 1 Mo at 2.38, 1 Mo at 2.76, 1 Mo at 2.84", "distance_beyond_the_edge's_row_A": -3.73, "height_over_the_edge's_row_A": 1.85, "most_displaced_atom_of_the_slab": "Mo, by 0.06 Å", "adatom's_Bader_charge_e": -0.41, "adatom's_Hirshfeld_moment_muB": 0.0, "cell's_moment_muB": 0.99, "change_in_the_work_function_eV": -0.12, "atoms_around_the_adatom_A": "Ni 0.00 0.00 0.00; Mo -0.97 -1.58 -1.47; Mo 0.88 1.01 -1.97; Mo 1.79 -1.52 -1.45; Mo -1.86 0.96 -1.92; Mo -0.06 -0.73 -3.80; Mo -0.06 -4.01 -1.10; Mo 3.58 0.96 -1.97"}, "saddle on the terrace": {"energy_over_the_terrace_site_eV": 0.451, "nearest_neighbours_A": "1 Mo at 2.32, 1 Mo at 2.33", "distance_beyond_the_edge's_row_A": -3.76, "height_over_the_edge's_row_A": 1.91, "most_displaced_atom_of_the_slab": "Mo, by 0.10 Å", "adatom's_Bader_charge_e": -0.37, "adatom's_Hirshfeld_moment_muB": 0.0, "cell's_moment_muB": 1.0, "change_in_the_work_function_eV": -0.11, "adatom's_rough_share_of_the_motion_along_the_path": 0.96, "atoms_around_the_adatom_A": "Ni 0.00 0.00 0.00; Mo -0.51 0.98 -2.05; Mo 0.50 -1.67 -1.55; Mo 2.23 0.90 -1.97; Mo -2.25 -1.56 -1.51; Mo -3.19 0.92 -2.00; Mo 3.18 -1.59 -1.53; Mo 1.34 -0.77 -3.87; Mo -1.40 -0.78 -3.86"}, "site at the brink": {"energy_over_the_terrace_site_eV": 0.198, "nearest_neighbours_A": "1 Mo at 2.37, 1 Mo at 2.41, 1 Mo at 2.69", "distance_beyond_the_edge's_row_A": -1.26, "height_over_the_edge's_row_A": 1.82, "most_displaced_atom_of_the_slab": "Mo, by 0.08 Å", "adatom's_Bader_charge_e": -0.42, "adatom's_Hirshfeld_moment_muB": -0.02, "cell's_moment_muB": 1.05, "change_in_the_work_function_eV": -0.07, "atoms_around_the_adatom_A": "Ni 0.00 0.00 0.00; Mo 1.03 0.95 -1.91; Mo -0.89 -1.62 -1.55; Mo -1.72 0.88 -1.88; Mo 1.87 -1.53 -1.51; Mo 0.01 -0.82 -3.76; Mo 0.05 3.38 -2.40; Mo -3.54 -1.60 -1.55"}, "saddle of the descent by a hop": {"energy_over_the_terrace_site_eV": 1.047, "nearest_neighbours_A": "1 Mo at 2.33, 1 Mo at 2.36", "distance_beyond_the_edge's_row_A": 0.84, "height_over_the_edge's_row_A": 1.73, "most_displaced_atom_of_the_slab": "Mo, by 0.08 Å", "adatom's_Bader_charge_e": -0.36, "adatom's_Hirshfeld_moment_muB": -0.01, "cell's_moment_muB": 1.08, "change_in_the_work_function_eV": -0.09, "adatom's_rough_share_of_the_motion_along_the_path": 0.98, "atoms_around_the_adatom_A": "Ni 0.00 0.00 0.00; Mo 1.38 0.48 -1.81; Mo -1.42 0.50 -1.82; Mo 0.41 2.95 -2.25; Mo 0.40 -1.28 -3.56; Mo -0.53 1.25 -4.08"}, "saddle of the descent by exchange": {"energy_over_the_terrace_site_eV": 1.165, "nearest_neighbours_A": "1 Mo at 2.36, 1 Mo at 2.41, 1 Mo at 2.49, 1 Mo at 2.78", "distance_beyond_the_edge's_row_A": -0.83, "height_over_the_edge's_row_A": 1.12, "most_displaced_atom_of_the_slab": "Mo, by 1.21 Å, with its neighbours 1 Ni at 2.36, 1 Mo at 2.37, 1 Mo at 2.48, 1 Mo at 2.73 Å", "adatom's_Bader_charge_e": -0.5, "adatom's_Hirshfeld_moment_muB": 0.0, "cell's_moment_muB": 1.03, "change_in_the_work_function_eV": 0.05, "adatom's_rough_share_of_the_motion_along_the_path": 0.45, "atoms_around_the_adatom_A": "Ni 0.00 0.00 0.00; Mo 0.02 -2.19 -0.88; Mo -1.29 1.53 -1.35; Mo 1.53 1.48 -1.30; Mo 2.46 -0.96 -0.89; Mo 0.52 -0.32 -3.09; Mo -2.91 -0.99 -0.97; Mo -2.17 -0.25 -3.18; Mo -1.32 -2.83 -2.72"}, "site at the step's foot": {"energy_over_the_terrace_site_eV": -0.542, "nearest_neighbours_A": "1 Mo at 2.35, 1 Mo at 2.53, 1 Mo at 2.57, 1 Mo at 2.63", "distance_beyond_the_edge's_row_A": 2.43, "height_over_the_edge's_row_A": -0.25, "most_displaced_atom_of_the_slab": "Mo, by 0.08 Å", "adatom's_Bader_charge_e": -0.47, "adatom's_Hirshfeld_moment_muB": -0.01, "cell's_moment_muB": 1.03, "change_in_the_work_function_eV": 0.02, "atoms_around_the_adatom_A": "Ni 0.00 0.00 0.00; Mo 1.09 0.66 -1.97; Mo -0.78 -1.89 -1.50; Mo -0.80 2.44 -0.17; Mo -1.71 0.64 -1.89; Mo 1.94 -1.84 -1.51; Mo 1.94 2.39 -0.20; Mo 0.08 3.18 -2.43; Mo 0.10 -1.02 -3.87"}, "saddle along the step's foot": {"energy_over_the_terrace_site_eV": -0.01, "nearest_neighbours_A": "1 Mo at 2.34, 1 Mo at 2.51, 1 Mo at 2.58", "distance_beyond_the_edge's_row_A": 2.54, "height_over_the_edge's_row_A": -0.1, "most_displaced_atom_of_the_slab": "Mo, by 0.09 Å", "adatom's_Bader_charge_e": -0.36, "adatom's_Hirshfeld_moment_muB": -0.01, "cell's_moment_muB": 1.03, "change_in_the_work_function_eV": 0.0, "adatom's_rough_share_of_the_motion_along_the_path": 0.96, "atoms_around_the_adatom_A": "Ni 0.00 0.00 0.00; Mo -0.43 0.75 -2.17; Mo 0.53 -1.79 -1.69; Mo 0.54 2.49 -0.38; Mo 2.33 0.72 -2.07; Mo -2.16 -1.75 -1.67; Mo -2.17 2.47 -0.37; Mo -3.12 0.73 -2.09; Mo 3.25 -1.76 -1.71; Mo 3.22 2.52 -0.36"}}, "clean_surface": {"work_function_eV": {"r²SCAN+rVV10": 4.47, "PBEsol": 4.47, "RPBE": 4.2}, "largest_Hirshfeld_moment_of_an_atom_muB": {"r²SCAN+rVV10": 0.27, "PBEsol": 0.0, "RPBE": 0.0}}, "free_atom": {"moment_muB": {"r²SCAN+rVV10": 2.0, "PBEsol": 2.0, "RPBE": 2.0}}, "notes_on_the_results": {"doubts": ["At the saddle of the descent by a hop the curvature along the estimated path is +0.26 eV/Å² in RPBE, so it may be a shallow dip beside a slightly higher saddle.", "The clean slab is magnetic in r²SCAN+rVV10 (up to 0.27 μB on an atom), but not in PBEsol and RPBE. That magnetism may be an error of the functional, which its values then carry."]}, "run_times": ["r²SCAN+rVV10 relaxation of a bulk metal in the DFT code (1 atoms): 9 s on 8 vCPUs (AMD EPYC).", "r²SCAN+rVV10 relaxation of a clean slab (80 atoms): 1,062 s on 16 vCPUs (AMD EPYC).", "search for sites and paths on the learned potential PET-OMat-S v1.0.0 (81 atoms): 276 s on 8 vCPUs (AMD EPYC).", "r²SCAN+rVV10 single points that steer the search in the DFT code, 8 runs (81 atoms): 254 to 2,936 s each on 16 vCPUs (AMD EPYC, AMD EPYC 9755, Intel Xeon, Intel Xeon 6975P-C).", "search for sites and paths on the learned potential PET-OMat-S v1.0.0, corrected to the DFT points so far, 3 runs (81 atoms): 111 to 729 s each on 8 vCPUs (AMD EPYC, Intel Xeon).", "r²SCAN+rVV10 points that settle a minimum, and its search for lower states, in the DFT code, 3 runs (81 atoms): 3,679 to 8,931 s each on 16 vCPUs (AMD EPYC 9755, Intel Xeon).", "r²SCAN+rVV10 points that settle a saddle, and its search for lower states, in the DFT code, 4 runs (81 atoms): 2,649 to 3,621 s each on 16 vCPUs (AMD EPYC, Intel Xeon, Intel Xeon 6975P-C).", "r²SCAN+rVV10 single point of a clean slab, with the search for lower states, in the DFT code (80 atoms): 7,471 s on 16 vCPUs (Intel Xeon Platinum 8175M).", "r²SCAN+rVV10 states of a free atom in the DFT code (1 atoms): 150 s on 8 vCPUs (AMD EPYC).", "r²SCAN+rVV10 single points for the adatom's vibrations in the DFT code, 6 runs (81 atoms): 1,110 to 3,339 s each on 16 vCPUs (AMD EPYC, Intel Xeon).", "PBEsol relaxation of a bulk metal in the DFT code (1 atoms): 7 s on 8 vCPUs (AMD EPYC).", "PBEsol relaxation of a clean slab, 2 runs (80 atoms): 63 to 334 s each on 16 vCPUs (AMD EPYC).", "PBEsol single point of a clean slab, with the search for lower states, in the DFT code (80 atoms): 290 s on 16 vCPUs (AMD EPYC).", "PBEsol states of a free atom in the DFT code (1 atoms): 58 s on 8 vCPUs (AMD EPYC).", "PBEsol points that settle a minimum, and its search for lower states, in the DFT code, 3 runs (81 atoms): 390 to 643 s each on 16 vCPUs (AMD EPYC, Intel Xeon).", "PBEsol points that settle a saddle, and its search for lower states, in the DFT code, 4 runs (81 atoms): 367 to 575 s each on 16 vCPUs (AMD EPYC).", "RPBE relaxation of a bulk metal in the DFT code (1 atoms): 7 s on 8 vCPUs (AMD EPYC).", "RPBE relaxation of a clean slab, 2 runs (80 atoms): 54 to 359 s each on 16 vCPUs (AMD EPYC).", "RPBE single point of a clean slab, with the search for lower states, in the DFT code (80 atoms): 329 s on 16 vCPUs (AMD EPYC).", "RPBE states of a free atom in the DFT code (1 atoms): 18 s on 8 vCPUs (AMD EPYC).", "RPBE points that settle a minimum, and its search for lower states, in the DFT code, 3 runs (81 atoms): 484 to 1,171 s each on 16 vCPUs (AMD EPYC, Intel Xeon).", "RPBE points that settle a saddle, and its search for lower states, in the DFT code, 4 runs (81 atoms): 529 to 983 s each on 16 vCPUs (AMD EPYC)."]}